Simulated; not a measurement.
{"property": "core-level binding energies and their shifts (XPS)", "surface": "hydroxylated anatase TiO₂(001), with 4.7 terminal OH per nm²", "species": "What this step leaves on the surface.", "step": "Oxidant's insertion, on hydroxylated anatase TiO₂(001), with 4.7 terminal OH per nm²: first Ti(NMe₂)₄ binds at O–H and loses NMe₂ as HNMe₂; and in this step O₃ enters a C–H bond of the grafted group's NMe₂", "equation": "O–Ti(NMe₂)₃* + O₃ → O–Ti(NMe₂)₂(NMeCH₂–OOOH)*", "notation": "A star marks what is bound to the surface. The atoms before a grafted atom count the surface's hydrogens that its ligands have taken, and it may be bonded to more. NMe₂ is dimethylamido.", "molecules": ["Ti(NMe₂)₄, tetrakis(dimethylamido)titanium (TDMAT)", "O₃, ozone"], "structure_from": "r²SCAN+rVV10 in our DFT code relaxed it, after a search with a learned potential. Nothing here shows that the step occurs, and the product may have lower forms.", "series": ["Core levels after a step on several surfaces: first Ti(NMe₂)₄ binds at X–H and loses NMe₂ as HNMe₂; and in this step O₃ enters a C–H bond of the grafted group's NMe₂, changing the surface", "Core levels after a step on hydroxylated anatase TiO₂(001), with 4.7 terminal OH per nm²: first TiL₄ binds at O–H and loses L as HL; and in this step O₃ enters a C–H bond of the grafted group's L, changing the ligand L"], "slab": "The slab was cut from the bulk crystal, with 4 trilayers, of which the lowest 2 are held. Split water has opened every third row of its Ti–O–Ti bridges, at places that were sought with the learned potential PET-MAD and ranked in r²SCAN+rVV10. Its back has the same ending, which is held too. Here its cell has 81 O, 37 Ti, 29 H, 6 C and 3 N in all, on 1.28 nm², which makes 0.78 of the added species per nm². The spacing of the opened rows is this cell's, and the slab leaves out the real clean face's reconstruction. One OH in six gives no hydrogen bond.", "definition": "A binding energy is the energy that takes one electron out of that atom's core shell, with the other electrons relaxed and the nuclei held, as in the main line of an X-ray photoelectron spectrum (XPS). It counts from the clean face's vacuum level, with the substrate's own lines held where they are on the clean face, as spectra are aligned in practice. A measured spectrum counts from the sample's Fermi level, and so lies several eV lower, so it's the distances between the lines here, the substrate's included, that compare with one. A shift is this line less the other, so that a positive one is a higher binding energy. Its initial-state part is the change in the depth of the shell's Kohn–Sham level without a hole, and its final-state part is the rest, which is negative where the hole is better screened. Satellites, multiplets and vibrations are left out.", "method": "Plane-wave PAW DFT in VASP 6.6.1, in r²SCAN, HSE06 and PBEsol, all on that one structure, with a cutoff of 450 eV, real-space projectors, Gaussian smearing of 0.05 eV, a shifted 2×2 mesh, and the Coulomb kernel cut off across the vacuum. The PAW files are O, Ti_sv, H, C and N_GW. Each energy is the difference of two self-consistent total energies, with and without the hole (ΔSCF). The hole is spherical and has no spin, and the rest of the core is frozen. The runs have no spin. The electron leaves the slab. Our own classical correction turns the thin slab, with a hole in every cell, into a thick solid with one hole. It treats the hole as a charge in a layered dielectric (after Komsa and Pasquarello, Phys. Rev. Lett. 110, 095505, 2013), whose permittivity is the slab's own answer to a field in r²SCAN. With a hole the bands' fillings are held, with few or no empty bands, so VASP's warnings of too few bands and of their order are expected. The energy is minimised until a step gains under 3 meV, or for at most 16 steps (twice, if those still gain over 30), in PBEsol from the ground state's orbitals, and then in each other functional from the last one's. That aims at the state which grows out of the ground state, though where the hole pulls an empty level down, electrons can drift into it. HSE06 took one point of that mesh, plus r²SCAN's change from there to the whole mesh. Charges are Bader's, from critic2, and count the hole's own. They're only a rough guide to a shift, since a hole makes its atom's basin swell, and the border between two atoms of one element moves easily. So a species' gain of Bader electrons overstates what the hole draws from the slab, most of all where its atom is bonded to the surface. A bond here is a distance within about 0.4 Å of the sum of two covalent radii.", "scale": "The calculation gives only differences, so each functional is made to match one measured line of each element, which no shift depends on: Ti 2p3/2 at 453.8 eV from the Fermi level in titanium (as given by the X-Ray Data Booklet), with HSE06 made to match r²SCAN on TiCl4 gas instead; O 1s at 539.9 eV in H2O gas (as given by Ozaki et al., 2016); N 1s at 405.52 eV in NH3 gas (as given by Jana and Herbert, 2023); C 1s at 290.84 eV in CH4 gas (as given by Wang and Chong, 2025). ", "known_errors": "Our lab check was on OH, water and small molecules on oxides, half of them on TiO₂. r²SCAN missed 14 measured shifts between two lines of one element in one sample by 0.30 eV on average, or 11% of their mean size (HSE06 by 0.31 eV and PBEsol by 0.29 eV), and by 1.1 at most, and had the right sign in 14 of the 14 of 0.2 eV or more. It missed 4 distances between lines of unlike elements by 0.34 eV on average, or 0.16% (HSE06 by 0.26 eV and PBEsol by 0.53 eV), and by 0.5 at most. That met our own marks. It had no case like this one, with such a species on this sort of substrate, so these values' errors may be larger. A transition metal's own line in a compound is less sure: r²SCAN missed 6 measured shifts of Ti, Cr, Fe and Co between gases by 0.45 eV on average, or 18% (HSE06 by 0.30 eV). The scale of Ti is set in a metallic crystal, and carries over to other materials less well. On such scales r²SCAN's binding energies of gases were off from measurements by -0.1 to +0.1 eV for Sn, -1.2 to -0.3 eV for Ti, -1.1 to -0.3 eV for Cr, +0.3 to +0.4 eV for Fe and +0.2 to +0.9 eV for Co (at most 0.3%), and no other element was tested. A distance between such a line and another element's has that error too, and shifts between like compounds should be surer. On the molecules by which we chose the PAW files, r²SCAN's shifts differed on average from those of all-electron PySCF, whose whole core relaxes, by 0.09 eV for Ti (3%; 3 molecules; 0.10 eV in the final-state part alone), 0.03 eV for O (2%; 8 molecules; 0.05 eV in the final-state part alone), 0.04 eV for N (1%; 8 molecules; 0.02 eV in the final-state part alone) and 0.05 eV for C (1%; 10 molecules; 0.03 eV in the final-state part alone). In tests on a few insulators and semiconductors, a line moved by 0.03 eV on average and 0.16 at most with the holes twice as far apart, at the same coverage (21 holes, in PBEsol); by 0.03 eV on average and 0.10 at most with a thicker slab (9 holes, in PBEsol); by 0.01 eV on average and 0.08 at most with a finer k-mesh (15 holes, in PBEsol); by 0.03 eV on average and 0.13 at most with a cutoff of 600 eV and exact projectors (9 holes, in r²SCAN). Between our thin slabs of one compound, the distance of the substrate's own lines from each other varies by up to about 0.4 eV (0.7 in SrTiO₃). No shift of a surface species from a free molecule was checked against measurements, and such a one also has the error of the face's vacuum level. The lines are for this coverage, and include the field of the species in the other cells. In three PBEsol tests outside metals, a quarter of the coverage moved a line by 0.14 to 0.37 eV, or 14 to 27% of the species' change to the vacuum level. A line also depends on its structure: bonds 0.02 Å shorter moved one molecule's Hf 4f by 0.22 eV.", "substrate": {"about": "Its own lines are of a hole on one atom near the clean slab's middle, which is only 5 Å under its outermost atoms, moved by their initial-state shifts to the mean of that element's atoms there.", "binding_energy_eV": {"Ti 2p3/2": {"r²SCAN": 463.5, "HSE06": 463.84, "PBEsol": 463.03}, "O 1s": {"r²SCAN": 535.65, "HSE06": 535.76, "PBEsol": 535.69}}, "standard_deviation_of_those_atoms'_levels_in_r²SCAN_eV": {"Ti": 0.06, "O": 0.12}, "electronic_permittivity_in_the_slab's_middle_in_r²SCAN": 5.7, "change_of_the_vacuum_level_from_the_clean_face's_in_r²SCAN_eV": -0.74}, "lines": [{"line": "Ti 2p3/2", "atom": "Ti1", "which_is": "Ti in C6H18N3O3Ti, bonded to 3 N, and to O of the surface", "atoms_like_it_with_itself": 1, "bond_lengths_ang": {"N": [1.87, 1.88, 1.94], "surface O": [1.89]}, "height_over_the_clean_face's_outermost_heavy_atom_ang": 1.9, "binding_energy_eV": {"r²SCAN": 461.43, "HSE06": 461.44, "PBEsol": 461.12}, "shifts": [{"from": "the substrate's own line", "eV": {"r²SCAN": -2.07, "HSE06": -2.4, "PBEsol": -1.92}, "initial-state_part_in_r²SCAN_eV": -2.3, "final-state_part_in_r²SCAN_eV": 0.23}, {"from": "free Ti(NMe2)4's Ti bonded to 4 N", "eV": {"r²SCAN": 0.86, "HSE06": 0.87, "PBEsol": 0.81}, "initial-state_part_in_r²SCAN_eV": 1.64, "final-state_part_in_r²SCAN_eV": -0.78}], "in_r²SCAN": {"bader_charge_without_and_with_the_hole_e": [2.07, 1.81], "species'_gain_of_bader_electrons_with_the_hole": 0.26, "correction_for_the_hole's_images_already_included_eV": 3.02}}, {"line": "O 1s", "atom": "O2", "which_is": "O in C6H18N3O3Ti, bonded to O and C, and to Ti of the surface", "atoms_like_it_with_itself": 1, "bond_lengths_ang": {"O": [1.45], "C": [1.51], "surface Ti": [2.34]}, "height_over_the_clean_face's_outermost_heavy_atom_ang": 0.7, "doubt": "Its energy was slow to settle, probably as electrons drifted into a level that the hole pulls down. So every functional's value may include some or all of that transfer, and a measured line may be split, or lie higher. ", "binding_energy_eV": {"r²SCAN": 538.64, "HSE06": 538.87, "PBEsol": 538.66}, "shifts": [{"from": "the substrate's own line", "eV": {"r²SCAN": 2.99, "HSE06": 3.11, "PBEsol": 2.98}, "initial-state_part_in_r²SCAN_eV": 2.17, "final-state_part_in_r²SCAN_eV": 0.82}, {"from": "free O3's O bonded to O", "eV": {"r²SCAN": -3.11, "HSE06": -2.89, "PBEsol": -3.11}, "initial-state_part_in_r²SCAN_eV": -0.31, "final-state_part_in_r²SCAN_eV": -2.8}], "in_r²SCAN": {"bader_charge_without_and_with_the_hole_e": [-0.58, -0.35], "species'_gain_of_bader_electrons_with_the_hole": 0.14, "correction_for_the_hole's_images_already_included_eV": 2.87}}, {"line": "N 1s", "atom": "N3", "which_is": "N in C6H18N3O3Ti, bonded to 2 C and Ti", "atoms_like_it_with_itself": 3, "bond_lengths_ang": {"C": [1.39, 1.46], "Ti": [1.94]}, "height_over_the_clean_face's_outermost_heavy_atom_ang": 2.2, "binding_energy_eV": {"r²SCAN": 403.31, "HSE06": 403.35, "PBEsol": 403.41}, "shifts": [{"from": "free Ti(NMe2)4's N bonded to 2 C and Ti", "eV": {"r²SCAN": 0.47, "HSE06": 0.46, "PBEsol": 0.41}, "initial-state_part_in_r²SCAN_eV": 1.31, "final-state_part_in_r²SCAN_eV": -0.84}], "in_r²SCAN": {"bader_charge_without_and_with_the_hole_e": [-1.3, -1.21], "species'_gain_of_bader_electrons_with_the_hole": 0.15, "range_of_the_like_atoms'_initial-state_shifts_from_this_one_eV": [-0.16, 0.04], "correction_for_the_hole's_images_already_included_eV": 3.01}}, {"line": "C 1s", "atom": "C4", "which_is": "C in C6H18N3O3Ti, bonded to 2 H, N and O", "atoms_like_it_with_itself": 1, "bond_lengths_ang": {"H": [1.09, 1.1], "N": [1.39], "O": [1.51]}, "height_over_the_clean_face's_outermost_heavy_atom_ang": 1.3, "binding_energy_eV": {"r²SCAN": 292.08, "HSE06": 292.26, "PBEsol": 291.93}, "shifts": [{"from": "free Ti(NMe2)4's C bonded to 3 H and N (the mean of 8 such atoms, at 290.83 eV in r²SCAN, which lie from 290.77 to 290.88)", "eV": {"r²SCAN": 1.25, "HSE06": 1.41, "PBEsol": 1.13}, "initial-state_part_in_r²SCAN_eV": 2.57, "final-state_part_in_r²SCAN_eV": -1.32}], "in_r²SCAN": {"bader_charge_without_and_with_the_hole_e": [0.81, -0.29], "species'_gain_of_bader_electrons_with_the_hole": 0.12, "correction_for_the_hole's_images_already_included_eV": 2.9}}, {"line": "O 1s", "atom": "O5", "which_is": "O in C6H18N3O3Ti, bonded to H and O", "atoms_like_it_with_itself": 1, "bond_lengths_ang": {"H": [0.98], "O": [1.41]}, "hydrogen_bonds": ["donated to O, 2.05 Å from the H"], "height_over_the_clean_face's_outermost_heavy_atom_ang": 1.3, "doubt": "Its energy was slow to settle, probably as electrons drifted into a level that the hole pulls down. So every functional's value may include some or all of that transfer, and a measured line may be split, or lie higher. ", "binding_energy_eV": {"r²SCAN": 539.01, "HSE06": 539.23, "PBEsol": 538.95}, "shifts": [{"from": "the substrate's own line", "eV": {"r²SCAN": 3.35, "HSE06": 3.48, "PBEsol": 3.27}, "initial-state_part_in_r²SCAN_eV": 1.72, "final-state_part_in_r²SCAN_eV": 1.63}, {"from": "free O3's O bonded to O", "eV": {"r²SCAN": -2.74, "HSE06": -2.52, "PBEsol": -2.82}, "initial-state_part_in_r²SCAN_eV": -0.75, "final-state_part_in_r²SCAN_eV": -1.99}], "in_r²SCAN": {"bader_charge_without_and_with_the_hole_e": [-0.62, -0.42], "species'_gain_of_bader_electrons_with_the_hole": 0.12, "correction_for_the_hole's_images_already_included_eV": 2.85}}, {"line": "O 1s", "atom": "O6", "which_is": "O in C6H18N3O3Ti, bonded to 2 O", "atoms_like_it_with_itself": 1, "bond_lengths_ang": {"O": [1.41, 1.45]}, "height_over_the_clean_face's_outermost_heavy_atom_ang": 1.6, "doubt": "Its energy was slow to settle, probably as electrons drifted into a level that the hole pulls down. So every functional's value may include some or all of that transfer, and a measured line may be split, or lie higher. ", "binding_energy_eV": {"r²SCAN": 540.11, "HSE06": 540.46, "PBEsol": 540.18}, "shifts": [{"from": "the substrate's own line", "eV": {"r²SCAN": 4.46, "HSE06": 4.71, "PBEsol": 4.49}, "initial-state_part_in_r²SCAN_eV": 3.21, "final-state_part_in_r²SCAN_eV": 1.25}, {"from": "free O3's O bonded to 2 O", "eV": {"r²SCAN": -7.19, "HSE06": -7.06, "PBEsol": -7.07}, "initial-state_part_in_r²SCAN_eV": -4.27, "final-state_part_in_r²SCAN_eV": -2.92}], "in_r²SCAN": {"bader_charge_without_and_with_the_hole_e": [-0.04, 0.01], "species'_gain_of_bader_electrons_with_the_hole": 0.15, "correction_for_the_hole's_images_already_included_eV": 2.9}}, {"line": "C 1s", "atom": "C7", "which_is": "C in C6H18N3O3Ti, bonded to 3 H and N", "atoms_like_it_with_itself": 5, "bond_lengths_ang": {"H": [1.09, 1.1, 1.1], "N": [1.45]}, "height_over_the_clean_face's_outermost_heavy_atom_ang": 3.6, "binding_energy_eV": {"r²SCAN": 290.96, "HSE06": 290.99, "PBEsol": 290.92}, "shifts": [{"from": "free Ti(NMe2)4's C bonded to 3 H and N (the mean of 8 such atoms, at 290.83 eV in r²SCAN, which lie from 290.77 to 290.88)", "eV": {"r²SCAN": 0.14, "HSE06": 0.14, "PBEsol": 0.12}, "initial-state_part_in_r²SCAN_eV": 0.92, "final-state_part_in_r²SCAN_eV": -0.78}], "in_r²SCAN": {"bader_charge_without_and_with_the_hole_e": [0.45, -0.74], "species'_gain_of_bader_electrons_with_the_hole": 0.12, "range_of_the_like_atoms'_initial-state_shifts_from_this_one_eV": [-0.17, 0.1], "correction_for_the_hole's_images_already_included_eV": 3.16}}, {"line": "Ti 2p3/2", "atom": "Ti8", "which_is": "surface Ti bonded to 5 O, and to O of the species", "atoms_like_it_with_itself": 1, "bond_lengths_ang": {"O": [1.84, 1.86, 1.91, 1.95, 1.97], "species O": [2.34]}, "height_over_the_clean_face's_outermost_heavy_atom_ang": -1.6, "doubt": "Its energy was slow to settle, probably as electrons drifted into a level that the hole pulls down. So every functional's value may include some or all of that transfer, and a measured line may be split, or lie higher. ", "binding_energy_eV": {"r²SCAN": 463.35, "HSE06": 463.76}, "shifts": [{"from": "the substrate's own line", "eV": {"r²SCAN": -0.15, "HSE06": -0.08, "PBEsol": 0.04}, "initial-state_part_in_r²SCAN_eV": -0.15, "final-state_part_in_r²SCAN_eV": 0.0}], "in_r²SCAN": {"bader_charge_without_and_with_the_hole_e": [2.33, 2.09], "correction_for_the_hole's_images_already_included_eV": 2.73}}, {"line": "O 1s", "atom": "O9", "which_is": "surface O bonded to Ti, and to Ti of the species", "atoms_like_it_with_itself": 1, "bond_lengths_ang": {"Ti": [1.81], "species Ti": [1.89]}, "hydrogen_bonds": ["accepted from O, 1.58 Å from the H"], "height_over_the_clean_face's_outermost_heavy_atom_ang": 0.1, "binding_energy_eV": {"r²SCAN": 535.61, "HSE06": 535.64, "PBEsol": 535.68}, "shifts": [{"from": "the substrate's own line", "eV": {"r²SCAN": -0.04, "HSE06": -0.12, "PBEsol": 0.0}, "initial-state_part_in_r²SCAN_eV": -0.35, "final-state_part_in_r²SCAN_eV": 0.31}], "in_r²SCAN": {"bader_charge_without_and_with_the_hole_e": [-1.18, -0.74], "correction_for_the_hole's_images_already_included_eV": 2.72}}], "agreement_of_the_functionals": {"shifts_whose_sign_they_agree_on": 11, "shifts_whose_sign_they_disagree_on": 0, "other_shifts_within_0.1_eV_of_zero_in_one_or_more": 2, "their_mean_span": "0.19 eV, or 9% of the shifts' mean size"}, "clean_face's_top_atoms'_binding_energies_in_r²SCAN_eV": ["O bonded to H and Ti, 0.1 Å deep: 536.17", "O bonded to H and Ti, 0.1 Å deep: 536.97", "Ti bonded to 5 O, 1.7 Å deep: 463.21", "O bonded to 2 Ti, 0.9 Å deep: 535.73", "O bonded to 3 Ti, 1.9 Å deep: 535.79", "O bonded to 3 Ti, 3.5 Å deep: 535.63"], "structure": {"about": "In Å, with z along the outward normal. The atoms with lines are numbered, and the rest of the species and the slab's nearest atoms follow.", "cell_ang": [[11.325, 0.0, 0.0], [0.0, 11.325, 0.0], [0.0, 0.0, 26.0]], "atoms": ["Ti1 0.00 0.00 0.00", "O2 0.58 3.55 -1.25", "N3 0.88 1.70 0.30", "C4 1.50 2.50 -0.66", "O5 1.75 5.44 -0.63", "O6 0.58 4.70 -0.37", "C7 2.15 -1.31 1.66", "Ti8 0.09 3.85 -3.52", "O9 0.01 -0.45 -1.83", "C 0.28 -2.66 0.92", "N 0.89 -1.34 0.96", "H 0.96 -3.40 0.46", "H 0.03 -3.01 1.93", "H -0.64 -2.65 0.32", "H 2.03 -1.64 2.71", "H 2.56 -0.30 1.66", "H 2.88 -1.98 1.19", "C -2.54 -0.58 1.62", "N -1.75 0.18 0.68", "C -2.46 1.34 0.15", "H -1.96 -1.41 2.01", "H -3.45 -0.97 1.14", "H -2.85 0.05 2.46", "H -1.85 1.86 -0.60", "H -3.39 1.04 -0.33", "H -2.68 2.06 0.95", "C 0.67 2.32 1.60", "H 1.80 1.94 -1.54", "H 1.49 5.88 -1.46", "H 2.34 3.08 -0.28", "H -0.12 3.08 1.58", "H 0.39 1.57 2.34", "H 1.59 2.81 1.94", "H 0.21 9.32 -2.02", "Ti 0.03 0.33 -3.47", "O 0.04 5.57 -2.88", "O -0.05 2.04 -3.13", "O 1.94 3.83 -3.96", "O -1.80 3.89 -3.97", "O 0.07 3.88 -5.49", "O 3.79 2.15 -2.87", "O -4.11 -0.61 -2.05", "O 0.41 8.36 -2.21", "H 2.43 8.37 -2.02", "O 3.88 5.47 -2.88", "O -3.63 2.14 -2.90", "H -5.06 -0.63 -1.85", "O -1.88 0.02 -3.88", "O 1.94 0.11 -3.88", "Ti 0.06 7.23 -3.56", "O 1.96 7.17 -4.04", "Ti 1.92 3.80 -5.94", "Ti -1.78 3.82 -5.93", "O 3.40 8.28 -2.15", "Ti 3.84 0.45 -3.47", "Ti -3.72 0.46 -3.51", "H -3.73 -2.16 -1.93"]}, "run_times": ["the ground state of a slab in VASP, in PBEsol and then r²SCAN, with its answer to a field (156 atoms): 2,004 s on 16 vCPUs (Intel Xeon).", "the ground state of a slab in VASP, in PBEsol and then r²SCAN and then HSE06 (156 atoms): 4,891 s on 16 vCPUs (AMD EPYC).", "a core hole of a slab in VASP, in PBEsol and then r²SCAN, 9 runs (156 atoms): 602 to 1,454 s each on 16 vCPUs (AMD EPYC, Intel Xeon).", "a core hole of a slab in VASP, in PBEsol and then r²SCAN and then HSE06, 9 runs (156 atoms): 2,748 to 3,642 s each on 16 vCPUs (AMD EPYC, Intel Xeon)."]}